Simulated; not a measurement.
{"formula": "MgTi2Pt2", "space_group": "P4/mbm", "property": "Bader charges", "method": {"name": "r²SCAN, with Bader's analysis of the density", "program": "our DFT code", "known_error": "In our tests on over 100 crystals, our DFT code's and VASP's mean charges of an element differed by 0.01 e in the median, and by about 0.3 e at most, in perchlorates, where our DFT code's match a calculation with all the electrons."}, "notes": ["A Bader charge is not an oxidation state: in a salt it's usually smaller, and in an alloy it also counts how the atoms share the space.", "Our own script averages the atoms' charges, and gives any maximum of the density on a bond between two like atoms of a non-metal or metalloid to those atoms.", "Electrons between the atoms, as in an electride, count as an atom's unless the density has a maximum there.", "The values leave out spin–orbit coupling."], "values": {"mean_charges_e": {"Mg": 1.43, "Ti": 1.48, "Pt": -2.18}, "mean_basin_volumes_Å3": {"Mg": 7.4, "Ti": 10.4, "Pt": 27.8}, "electrons_outside_the_atoms_per_formula_unit": 0.03}, "structure": {"cell": {"a": 7.423, "c": 3.059}, "sites": [["Mg", "2a", 0, 0, 0], ["Ti", "4h", 0.1643, 0.6643, 0.5], ["Pt", "4g", 0.3662, 0.8662, 0]], "relaxed_in": "r²SCAN", "starting_structure": "a calculated one from the Alexandria database"}, "ground_state": {"method": "r²SCAN", "program": "our DFT code", "energy_above_hull_meV_per_atom": 42, "magnetic_order": "none"}, "notes_on_the_results": {"notes": ["The density has maxima away from the nuclei, whose 0.03 electrons per formula unit belong to no atom."]}, "run_times": {"this_property": ["Our DFT code, r²SCAN single point with Bader charges (10 atoms, 500 k-points): 31 s on 4 vCPUs (AMD EPYC)."]}}